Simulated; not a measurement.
{"formula": "Zn2TeSe", "space_group": "R3m", "property": "point defect", "of": {"defect": "Se on Te's site"}, "method": {"name": "r²SCAN+rVV10 supercell at one k-point, searched from several starting structures in PBEsol, corrected for its size, and set against HSE06's band edges", "program": "VASP 6.6.1, with our DFT code for the band edges and the permittivity, and pydefect 0.10.1 for the correction", "known_error": "This sort of defect wasn't checked systematically, but donors' levels deeper than 0.1 eV were 0.4 eV from measured ones on average, and anion vacancies' 0.6 eV; formation energies were 0.5 eV off for Schottky and Frenkel pairs, nearly all in halides, and a like calculation of neutral oxygen vacancies was 0.8 eV off."}, "notes": ["Charges from +2 to −2 were calculated, in a supercell of 48 atoms whose images lie 11.0 Å apart. There, at one mean-value k-point, away from Γ, VASP relaxed 15 defect structures with PBEsol, and then, with r²SCAN+rVV10, the best at each charge that the defect held. A relaxation stops, often at its first step in the second functional, once it is predicted to gain under 4 meV more in the first or 8 meV in the second, and that gain is counted. One that runs out of steps may have up to 50 meV left. The size correction (after Kumagai and Oba) uses a static permittivity of 10.0 to 10.2 by axis.", "An electron that might trap itself beside it wasn't sought. Only the nearest neighbours are listed, so longer bonds may be left out.", "The remaining notes are on the crystal's structure and ground state.", "Without spin–orbit coupling, a narrow gap in r²SCAN+rVV10 of a compound of Sb, Te, Hg or Tl can be too wide as well as too narrow.", "With spin–orbit coupling a gap in r²SCAN+rVV10 is usually too narrow, so it needn't be nearer the real one than the gap without."], "caution": "Some of these results are doubtful; see the notes after them.", "values": {"host_band_gap_eV": 1.55, "stable_charges": [0], "transition_levels": [], "formation_energy_with_fermi_level_at_valence_band_top_eV": {"0": 0.02}, "formation_energy_with_fermi_level_in_mid_gap_eV": 0.02, "growth_for_these_energies": {"favours_the_defect": "most", "chemical_potentials_from_elements_at_0_K_eV": {"Se": -1.66, "Te": -1.07}, "in_equilibrium_with": ["the phases into which the crystal would decompose, in its place", "solid ZnSe from the Materials Project", "solid ZnTe from the Materials Project"]}}, "structure": {"cell": {"a": 4.151, "c": 20.311}, "sites": [["Zn", "3a", 0, 0, 0], ["Zn", "3a", 0, 0, 0.4894], ["Te", "3a", 0, 0, 0.6189], ["Se", "3a", 0, 0, 0.1201]], "relaxed_in": "r²SCAN+rVV10", "starting_structure": "a calculated one from the Materials Project"}, "ground_state": {"method": "r²SCAN+rVV10", "program": "our DFT code", "energy_above_hull_meV_per_atom": 31, "magnetic_order": "none"}, "notes_on_the_results": {"notes": ["Aligned by the mean electrostatic potential, HSE06's valence-band top lies 0.26 eV below r²SCAN+rVV10's, and its conduction-band bottom 0.26 eV above r²SCAN+rVV10's, whose gap is 1.02 eV with the supercell's settings. These values leave out spin–orbit coupling, which narrows the ground state's gap by 0.26 eV. Unless it is said below, a deep level stays put while those edges move, so its depth changes by that edge's shift.", "The defect is neutral at every Fermi level, with no level in the gap.", "At a charge of 0, it has 4 Zn at 2.45 to 2.51 Å, where Te had 4 Zn at 2.59 to 2.63 Å.", "These energies put the crystal 31 meV per atom above its competing phases of other formulas, so it is taken as level with them, which narrows the chemical potentials' range or fixes them.", "The remaining notes are on the crystal's structure and ground state.", "Another structure of this formula, one from Alexandria in space group I-42d, lies 17 meV per atom below the crystal."]}, "run_times": {"this_property": ["Our DFT code, r²SCAN single point, 2 runs (4 atoms): 4 s (108 k-points) and 7 s (392 k-points) on 4 vCPUs.", "Our DFT code, r²SCAN single point with band energies, 3 runs (4 atoms): from 5 s (108 k-points, bands at 68 k-points) to 9 s (108 k-points, bands at 3 k-points) on 4 vCPUs, summing to 19 s.", "Our DFT code, HSE06 single point (4 atoms, 196 k-points): 26 s on 16 vCPUs (Intel Xeon).", "Our DFT code, r²SCAN DFPT Γ-point phonons, permittivity and Born charges with their ground state (4 atoms, 256 k-points, 864-point k-mesh for the density and further k-points of its own for the field's response): 2.5 min on 4 vCPUs (Intel Xeon Platinum 8488C).", "pydefect, finite-size charge corrections, 12 runs: 2 to 4 s each on 4 vCPUs (AMD EPYC), summing to 30 s.", "Its runs, timed or not, include those on the perfect crystal, and any on an element, but not those behind its hull of competing phases."]}}